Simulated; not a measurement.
{"formula": "Hf6ZnIn", "space_group": "P4/mmm", "property": "optical response and colour of a metal", "method": {"name": "r²SCAN", "program": "dft", "known_error": "In our tests on 21 metals, its reflectance near 633 nm missed the measured one by 4 percentage points in the median, but by 19 to 28 in copper, TiN and AuAl₂, and in an earlier test by 38 in VN."}, "notes": ["The spectrum is that of independent particles, without local fields or spin–orbit coupling. The free electrons' damping isn't calculated, but taken as 0.1 eV. The transitions between bands are smeared by 0.1 eV, and their lifetimes, which would smooth peaks and dips, are left out.", "A reflectance is a flat surface's at normal incidence, and the colour is that of its mirror reflection in daylight. They and ε are means over polarisations. The film is free-standing and has that mean ε, and the sunlight is AM1.5G. The sphere is far smaller than the wavelength, and a value for a range is a mean over photon energy.", "The lowest plasmon is taken as the first energy at which ε₁ rises through zero with an ε₂ under 2, or under 5 if that zero is sharp. The strongest peak of energy loss can lie far higher. Over 8 eV ε₁ often grazes zero, so the plasmon can be many eV wide, and another zero could have counted. Its energy hasn't been tested against measurement."], "values": {"unscreened_plasma_energy_of_free_electrons_eV": 3.31, "polarisation_of_plasmon_and_onset": "none, as they are those of the mean ε", "lowest_plasmon_eV": 14.66, "interband_onset_eV": null, "reflectance_percent": {"450 nm": 55, "550 nm": 62, "633 nm": 63, "650 nm": 62}, "permittivity_at_633_nm": {"ε1": -6.1, "ε2": 27}, "interband_ε2": {"0.5 eV": 67, "0.75 eV": 50, "1 eV": 56, "1.25 eV": 42, "1.5 eV": 35, "2 eV": 26, "3 eV": 12, "5 eV": 7.8}, "plasmonic_quality_−ε1/ε2_at_633_nm": 0.23, "colour_CIELAB": {"L*": 82, "a*": 0, "b*": 6, "C*": 6}, "sunlight_absorbed_by_an_opaque_piece_percent": 38, "daylight_through_a_10_nm_film_percent": 21, "width_of_hyperbolic_range_eV": 0.0, "absorption_of_a_small_sphere_in_water_um2_per_um3": {"400 to 700 nm": 16, "700 to 1350 nm": 3.8}, "mean_interband_ε2_from_800_to_2500_nm": 49}, "structure": {"cell": {"a": 4.358, "c": 8.676}, "sites": [["Hf", "1a", 0, 0, 0], ["Hf", "1b", 0, 0, 0.5], ["Hf", "4i", 0, 0.5, 0.2427], ["Zn", "1c", 0.5, 0.5, 0], ["In", "1d", 0.5, 0.5, 0.5]], "relaxed_in": "r²SCAN", "starting_structure": "a calculated one from the Alexandria database"}, "ground_state": {"method": "r²SCAN", "program": "dft", "energy_above_hull_meV_per_atom": 45, "magnetic_order": "none"}, "notes_on_the_results": {"notes": ["The mean ε₁ first rises through zero at 0.62 eV, but with an ε₂ of 58 that is too damped to count as a plasmon. The lowest zero that is sharp, or has little loss, is the plasmon at 14.66 eV. By axis, the lowest plasmons are: none under 8 eV (a zero at 0.62 eV is too damped) across c and 5.96 eV (a zero at 0.63 eV is too damped) along c.", "Up to 8 eV, the mean ε₂ of the transitions between bands has a local peak of 9.2 at 7.5 eV. It is already over 1 at 0.3 eV, the lowest energy that is looked at, so no onset is given. A clear window, in which it stays under 1 just above the plasmon, is looked for only where the plasmon lies under 5 eV.", "At 633 nm, depending on the polarisation, it reflects 63% across c and 61% along c, a contrast of 2 points.", "The absorption of a small sphere of it in water has no strong, clear peak between 0.5 and 5 eV, but rises to 68 μm² per μm³ by 5 eV. The sphere's plasmon needs ε₁ near −3.5 and a small ε₂.", "From 6.41 eV to 6.62 eV, ε₁ is negative for one polarisation and positive for another, and that is the widest of several such stretches. But to count as hyperbolic it has to be larger in size than ε₂ in both, and no such range is 0.05 eV wide. Within that stretch it comes nearest at 6.45 eV, where ε is 0.26 + 6.2i across c and −0.24 + 6.6i along c."]}, "run_times": {"this_property": ["r²SCAN single point with independent-particle optics (8 atoms, 384 k-points, 192-point k-mesh for the optics, 170 bands, k·p interpolation between the k-points): 1.9 min on 4 vCPUs (AMD EPYC)."]}}